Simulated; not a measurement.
{"formula": "InCr5Se8", "space_group": "Cm", "property": "spontaneous polarisation and its reversal", "method": {"name": "r²SCAN, by the Berry phase along a path from a relaxed non-polar structure, at 0 K", "program": "The DFT code, with our own scripts for that structure, the path, the branch and the barrier", "known_error": "In our tests on 22 ferroelectric phases, the polarisation at 0 K was typically 28% from the one measured at finite temperature and usually too high, by half or more in all five with barriers under 5 meV per atom. At worst it was 6.6 times the measured one in SrBi₂Ta₂O₉ and 3.5 times in Sn₂P₂S₆, or 1.9 and 2.3 times other published values, which we took up only after seeing those misses. No measurement tests the barrier or the field."}, "notes": ["The polarisation is the change from the reference, a non-polar structure halfway to the reversed crystal, on the one branch that the Berry phase follows over 5 points of a path from there to the crystal, which are interpolated and not relaxed. It is the charge that this route carries, and one that moves other atoms, or turns whole molecules, can give another size or the opposite sign.", "The components add as vectors along the cell's oblique axes, and so aren't projections.", "The reference was relaxed with its symmetry held, and is given with its own axes, origin and order of sites.", "The shifts of the crystal's sites run from the reference to the crystal, and are measured from the mean of the Se atoms.", "The reference is the top of the path. Another route could be easier.", "The ideal field comes from the path's steepest slope of the energy against the polarisation, with the whole crystal turning over at once. Real crystals switch at far lower fields, by moving the walls between domains, if they don't break down first.", "The search went on to far references, which take a large shear, or a shift of over 1.2 Å for some atom or 0.56 Å as a root mean square.", "Of five far references that were found, DFT was given only the two that a learned potential, PET-OMat, chose after relaxing each itself. No value here is the potential's.", "References were sought only in the crystal's primitive cell. An antipolar order that needs a larger cell wasn't tried, and could lie far lower, even below the crystal.", "The remaining notes are on the crystal's structure and ground state.", "r²SCAN can choose the wrong magnetic order, or give one to a crystal that really has none."], "caution": "Some of these results are doubtful; see the notes after them.", "values": {"spontaneous_polarisation_μC_per_cm2": 8.3, "switching_barrier_upper_bound_meV_per_atom": 1.5, "polar_well_depth_upper_bound_meV_per_atom": 1.5, "ideal_switching_field_upper_bound_MV_per_cm": 2.1, "its_components_along_the_axes_μC_per_cm2": {"a": 8.6, "c": 1.8}, "quanta_between_branches_μC_per_cm2": {"a": 100, "c": 47.7}, "shifts_along_the_polarisation_Å": {"In": 0.57, "Cr1": 0.02, "Cr2": 0.0, "Cr3": -0.02, "Cr4": 0.0, "Cr5": 0.02, "Se1": -0.01, "Se2": 0.01, "Se3": -0.04, "Se4": 0.01, "Se5": 0.02, "Se6": 0.0, "Se7": 0.01, "Se8": -0.01}, "reference_band_gap_eV": 0.38, "reference_energy_above_the_crystal_meV_per_atom": 1.5, "reference_structure": {"space_group": "C2/m", "cell": {"a": 18.967, "b": 3.658, "c": 9.062, "beta": 105.39}, "sites": [["In", "2a", 0, 0, 0], ["Cr", "2d", 0, 0.5, 0.5], ["Cr", "4i", 0.1575, 0, 0.4731], ["Cr", "4i", 0.2044, 0, 0.8342], ["Se", "4i", 0.0762, 0, 0.6513], ["Se", "4i", 0.2622, 0, 0.3445], ["Se", "4i", 0.33, 0, 0.0104], ["Se", "4i", 0.4172, 0, 0.6797]]}}, "structure": {"cell": {"a": 19.065, "b": 3.656, "c": 9.079, "beta": 105.31}, "sites": [["In", "2a", 0, 0, 0], ["Cr", "2a", 0.1276, 0, 0.4666], ["Cr", "2a", 0.1737, 0, 0.8247], ["Cr", "2a", 0.4682, 0, 0.4909], ["Cr", "2a", 0.7649, 0, 0.1588], ["Cr", "2a", 0.8127, 0, 0.5198], ["Se", "2a", 0.045, 0, 0.6417], ["Se", "2a", 0.2318, 0, 0.3382], ["Se", "2a", 0.2973, 0, 0.0021], ["Se", "2a", 0.3867, 0, 0.6706], ["Se", "2a", 0.5531, 0, 0.314], ["Se", "2a", 0.6394, 0, 0.9819], ["Se", "2a", 0.7078, 0, 0.6492], ["Se", "2a", 0.8924, 0, 0.3397]], "relaxed_in": "r²SCAN", "starting_structure": "a guess, made by putting other elements into another crystal's structure, and relaxing or resizing it with learned potentials"}, "ground_state": {"method": "r²SCAN", "program": "dft", "energy_above_hull_meV_per_atom": 15, "magnetic_order": "ferromagnetic"}, "notes_on_the_results": {"notes": ["Those differ slightly, which adds to the error of any difference between the runs, and can by itself fail a check.", "The path has a gap at every point that was calculated.", "A far one, in space group C2/m, lies 16.9 meV per atom above the crystal. It gives no polarisation, since a point on the way to it came out with no gap, or one under 0.15 eV, which in a magnet may be a failing of the calculation.", "A far one, in space group C2/m, lies 33.3 meV per atom above the crystal. It gives no polarisation, since a point on the way to it came out with no gap, or one under 0.15 eV, which in a magnet may be a failing of the calculation.", "The remaining notes are on the crystal's structure and ground state.", "The gap depends on the magnetic order: on the k-points of the final runs in r²SCAN, an order with opposed spins at +3.2 meV per Cr has a gap about 0.4 eV wider than the given order's.", "Without a U, the gap in r²SCAN of a compound with moments on an open d shell can be several times too narrow."]}, "run_times": {"this_property": ["r²SCAN relaxation, 8 runs (14 atoms, spin-polarised): from 22 s (72 k-points, 2 steps) to 92 s (72 k-points, 16 steps) on 16 vCPUs (AMD EPYC), summing to 5.7 min.", "r²SCAN single point with band energies, 10 runs (14 atoms, spin-polarised): from 23 s (144 k-points, bands at 15 k-points) to 71 s (120 k-points, bands at 274 k-points) on 16 vCPUs, summing to 7.5 min.", "r²SCAN single point with Berry-phase polarisation, 15 runs (14 atoms, 147 k-points, spin-polarised): 24 to 66 s each on 16 vCPUs (AMD EPYC), summing to 11 min.", "The learned potential PET-OMat, screening of polarisation-switching paths (14 atoms, 5 paths): 28 s on 4 vCPUs (AMD EPYC).", "r²SCAN single point with Berry-phase polarisation (14 atoms, 147 k-points, spin-polarised): 5.8 min on 16 vCPUs (AMD EPYC).", "r²SCAN single point with Berry-phase polarisation, stopped by an error, 4 runs (14 atoms, 147 k-points, spin-polarised): 2.4 to 2.7 min each on 16 vCPUs (AMD EPYC), summing to 10 min.", "Together these used 11 vCPU-hours."]}}